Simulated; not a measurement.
{"step": "CpH* → (Cp)* + H*", "covered_by": "CO*, 8 in the cell, or 7.9 a nm²", "abbreviations": {"CpH": "cyclopentadiene, C5H6", "Cp": "cyclopentadienyl, C5H5"}, "face": "Rh(111)", "about": "Part of a network of reactions for the thermal atomic layer deposition of Rh on itself. The slab was cut from the crystal at rev-vdW-DF2's lattice (a = 3.811 Å), and is 6.6 Å thick, with its lowest 50% of atoms held. In rev-vdW-DF2's tests of this slab with Cl, CO and an adatom, a finer k-mesh than the energies' moved an energy of adsorption by up to 0.01 eV (0.6%), a wider cell (where the site was the same) by 0.04 eV (2.1%), and more held layers by 0.06 eV (3.0%), where the percentages are of those energies' mean size. The clean slab has no moment in rev-vdW-DF2, but r²SCAN+rVV10 has a magnetic state that is 3 meV an atom lower, which isn't used.", "method": "Plane-wave PAW DFT in our DFT code. rev-vdW-DF2 made the structures and vibrations, from starts that learned potentials proposed, and r²SCAN+rVV10, optB88-vdW and RPBE are single points on those structures. optB88-vdW is close kin to rev-vdW-DF2, so their agreement shows little. RPBE has no dispersion, so it binds large fragments too weakly, to the slab and to each other. A star marks what is adsorbed. Energies are electronic, with no zero-point energy unless they say so. PET-MAD ran with D3 dispersion. The slab is Rh64, with its lowest 32 atoms held, in a cell of 1.01 nm² by 22.5 Å, with a dipole correction. Its k-mesh is 2×2 shifted for structures and 3×3 shifted for energies, which are extrapolated from a Gaussian smearing of 0.2 eV. Each energy had a search for lower electronic states. rev-vdW-DF2's also tested for a magnet, and the other methods have spin only where it found one. In a bond or a structure the slab's atoms are marked (s) and the layer's (l), and z is from the slab's highest atom under the layer alone. Atoms count as bonded within 1.22 times the sum of their covalent radii plus 0.1 Å, and hollows of different stacking aren't told apart. Wavenumbers are with the slab held still, so by the reduced mass the stretch of a bond to one of its atoms is too low, by up to about half where that atom is much the lighter. The layer is held still too, so the stretch of a heavy atom's bond to one of its light atoms can be several times too low. The layer's copies are spectators, and whatever the equation names is added to them. Every structure has that same count, which stay whole on the slab but are arranged anew, and its energy is taken against the layer alone, as its own search arranged it, which needn't be the lowest way. What is added can squeeze the spectators into the rest of a small cell, which can cost more than on a wide face at this coverage. Only a metal atom that is added, bare or in a complex, may bond to spectators, and not if one of its ligands is their like. Any other bond to one counts as another species, and so as another step. Whether such a layer would form, or last at a process's temperature, isn't tested here. Each reactant and product is at its lowest found, in a cell of its own with the whole layer.", "the_layer_alone_in_rev-vdW-DF2": {"copies_by_their_bonds": {"C to 3 Rh": 8}}, "search": "The learned potential PET-MAD began 18 scans and 40 guesses with the bonds half made, tried tops in 64 further arrangements of the spectators, and refined the lowest. DFT tried 3 of its lowest paths, and a lower one may exist. Moves between sites, of the spectators too, are taken to be faster than the step.", "known_errors": ["Against 15 barriers of small molecules on Ru, Rh, Ir and NiAl, derived from measurements (three are those of functionals that match molecular beams, one of them RPBE), the mean absolute error was 0.41 eV (46% of the mean size) in rev-vdW-DF2, 0.50 (55%) in r²SCAN+rVV10, 0.35 (39%) in optB88-vdW and 0.16 (18%) in RPBE. On average rev-vdW-DF2 put the 7 from the gas 0.56 eV (77%) too low, the 5 splittings on the surface 0.29 eV (31%) too low and the 3 recombinations 0.28 eV (22%) too high. In rev-vdW-DF2, 29 differences between them of over 0.2 eV (0.87 on average) were 58% off, and 86% had the right sign. So rev-vdW-DF2 missed our pass mark (0.2 eV and 25%, with differences under 50% off and 85% right in sign). RPBE met it. Trends between faces are barely tested. No measured case had a halogen, a precursor or a large ligand, or was on Mo or a silicide.", "That check is of clean faces. Among spectators only two values were checked, water's binding among O on Ru and CO's barrier to burning among O on Rh (with 0.44 of a layer, against the measured 0.5), and the mean absolute error was 0.18 eV (20% of the mean size) in rev-vdW-DF2, 0.33 (37%) in r²SCAN+rVV10, 0.18 (21%) in optB88-vdW and 0.27 (30%) in RPBE. These are too few for a pass.", "A lower arrangement may exist. A fragment that is no step's reactant has seldom had such a start.", "Of 161 random states and tops on covered faces, a search twice as long from another seed found one lower by over 0.1 eV for 29 (18%), by 1.12 eV at most, and only a higher one for 25. It found one for 1 of the 2 that had none.", "In 14 random cases with no spin in the narrower cells, VASP's r²SCAN+rVV10 gave the saddles' heights over their two ends within 0.008 eV of this program's on average (1.0% of their mean size), and 0.04 eV at worst."], "outcome": "The top is a saddle that was converged on DFT's forces, with a negative curvature along its mode. DFT relaxations from its two sides gave the structures before and after it. Those could stop at 0.05 eV/Å, so either may be a shelf and no true minimum.", "top_above_the_reactants_eV": {"covered": {"rev-vdW-DF2": 0.25, "r²SCAN+rVV10": 0.24, "optB88-vdW": 0.35, "RPBE": 0.33, "range": "0.11 eV, 38% of their mean size (0.11 eV without RPBE)"}, "clean": {"rev-vdW-DF2": 0.27, "r²SCAN+rVV10": 0.23, "optB88-vdW": 0.38, "RPBE": 0.36}}, "top_above_the_free_molecule_eV": {"covered": {"rev-vdW-DF2": -1.65, "r²SCAN+rVV10": -2.18, "optB88-vdW": -1.48, "RPBE": 0.79, "range": "2.97 eV, 195% of their mean size (0.70 eV without RPBE)", "signs": "differ, but only by RPBE's"}, "clean": {"rev-vdW-DF2": -2.02, "r²SCAN+rVV10": -2.43, "optB88-vdW": -1.81, "RPBE": -0.44}}, "top_above_the_products_eV": {"covered": {"rev-vdW-DF2": 0.73, "r²SCAN+rVV10": 0.82, "optB88-vdW": 0.77, "RPBE": 0.72, "range": "0.10 eV, 13% of their mean size (0.09 eV without RPBE)"}, "clean": {"rev-vdW-DF2": 0.9, "r²SCAN+rVV10": 0.96, "optB88-vdW": 0.93, "RPBE": 0.89}}, "reaction_energy_eV": {"covered": {"rev-vdW-DF2": -0.47, "r²SCAN+rVV10": -0.58, "optB88-vdW": -0.42, "RPBE": -0.38, "range": "0.20 eV, 43% of their mean size (0.16 eV without RPBE)", "signs": "agree"}, "clean": {"rev-vdW-DF2": -0.63, "r²SCAN+rVV10": -0.73, "optB88-vdW": -0.55, "RPBE": -0.53}}, "rise_of_the_top_from_the_clean_face_eV": {"rev-vdW-DF2": 0.36, "r²SCAN+rVV10": 0.24, "optB88-vdW": 0.33, "RPBE": 1.23, "range": "0.99 eV, 183% of their mean size (0.12 eV without RPBE)", "signs": "agree"}, "rates": {"about": "By transition-state theory, at kT/h over the highest in free energy of the top and the two sides, with no tunnelling, diffusion or count of equivalent paths. Where two fragments meet, a constant is per site, and is to be multiplied by both coverages. The adsorbate's atoms vibrate harmonically on a rigid slab, with imaginary modes and those under 50 cm⁻¹ raised to that, which understates the entropy of what is loosely bound. They leave out the layer's own vibrations and the entropy of its arrangements.", "°C": [200, 300, 400], "forward": {"rev-vdW-DF2_zero_point_change_to_the_top_eV": -0.15, "rev-vdW-DF2_prefactor_over_the_top_at_300_°C_per_s": "7.6e+12", "log10_rate_constant_per_s": {"rev-vdW-DF2": [11.7, 12.0, 12.2], "r²SCAN+rVV10": [11.9, 12.1, 12.3], "optB88-vdW": [10.7, 11.1, 11.4], "RPBE": [10.9, 11.3, 11.6], "range": [1.2, 1.0, 0.9], "range_without_RPBE": [1.2, 1.0, 0.9]}}, "backward": {"rev-vdW-DF2_zero_point_change_to_the_top_eV": -0.03, "rev-vdW-DF2_prefactor_over_the_top_at_300_°C_per_s": "7.2e+12", "log10_rate_constant_per_s": {"rev-vdW-DF2": [5.4, 6.8, 7.7], "r²SCAN+rVV10": [4.4, 5.9, 7.0], "optB88-vdW": [5.0, 6.4, 7.4], "RPBE": [5.5, 6.8, 7.8], "range": [1.1, 0.9, 0.8], "range_without_RPBE": [1.0, 0.9, 0.7]}}, "from_the_gas": {"about": "Of an ideal gas that is trapped at every collision, and then either leaves or takes this step, on 15 sites a nm². It assumes a free way to where the path begins, which may be a ready hole in the layer, so the real chance may be orders of magnitude lower.", "collisions_per_site_and_s_at_10_Pa": [9900.0, 9000.0, 8300.0], "log10_chance_per_collision_if_the_way_in_is_free": {"rev-vdW-DF2": [0.0, 0.0, 0.0], "r²SCAN+rVV10": [0.0, 0.0, 0.0], "optB88-vdW": [0.0, 0.0, 0.0], "RPBE": [-13.3, -11.9, -10.8], "range": [13.3, 11.9, 10.8], "range_without_RPBE": [0.0, 0.0, 0.0]}}}, "in_rev-vdW-DF2": {"apart": {"CpH*": "C to 1 Rh (×4)", "(Cp)*": "C to 1 Rh (×5)", "H*": "H to 3 Rh"}, "along_the_path": {"before": {"eV_against_the_top_on_the_structures_mesh": -0.22, "parting_C7–H8_Å": 1.09, "bonded": "C to 1 Rh (×4)"}, "top": {"eV_against_the_top_on_the_structures_mesh": 0.0, "parting_C7–H8_Å": 1.37, "bonded": "C to 1 Rh (×5); H to 2 Rh"}, "after": {"eV_against_the_top_on_the_structures_mesh": -0.51, "parting_C7–H8_Å": 2.36, "bonded": "C to 1 Rh (×5); H to 3 Rh"}}, "at_the_top": {"bonds_to_the_slab_Å": {"C1–Rh(s)": [2.38], "C3–Rh(s)": [2.13], "C5–Rh(s)": [2.22], "C7–Rh(s)": [2.31], "H8–Rh(s)": [1.78, 1.96], "C10–Rh(s)": [2.17]}, "own_bonds_Å": {"C1–C3": 1.46, "C3–C5": 1.47, "C5–C7": 1.46, "C7–H8": 1.37, "C1–C10": 1.42, "C7–C10": 1.5}, "bader_charge_e": 0.24, "bader_charges_e": {"C1": -0.09, "C3": -0.08, "C5": -0.09, "C7": -0.09, "C10": -0.07}, "work_function_eV": {"the_layer_alone": 7.17, "with_it": 6.3}, "wavenumbers_cm-1": "387i 127 167 180 283 333 365 573 638 708 750 768 845 865 922 929 946 959 991 1033 1063 1088 1222 1260 1288 1341 1367 1391 2983 3095 3123 3127 3149", "to_the_nearest_spectators_Å": ["H2–O(l) 2.21", "H4–O(l) 2.28", "H11–O(l) 2.29"], "structure_Å": "C1 0.00 0.00 2.09; H2 0.93 0.46 2.41; C3 -1.26 0.73 2.01; H4 -1.37 1.70 2.49; C5 -2.34 -0.27 2.07; H6 -3.31 -0.03 2.50; C7 -1.73 -1.59 2.22; H8 -2.05 -2.48 1.23; H9 -2.17 -2.30 2.93; C10 -0.25 -1.40 2.16; H11 0.44 -2.10 2.61; Rh(s) 0.16 -1.20 0.03; Rh(s) -1.17 1.08 -0.09; Rh(s) -2.51 -1.21 0.07; Rh(s) -1.15 -3.61 -0.10; O(l) 2.71 1.76 2.55; O(l) -1.05 3.96 2.57; O(l) 0.01 -4.35 2.58"}}, "notes": ["In RPBE the reactant lies above the free molecule at this structure, so barriers and rates from that state mean little there."], "doubts": ["The barrier to getting through the layer from the gas has no estimate here, and may be what limits this step."], "run_times": ["a search for a fragment's layers with the learned potential PET-MAD (104 atoms): 1,546 s on 16 vCPUs (AMD EPYC).", "anneals by molecular dynamics, and relaxations with a learned potential, and not DFT (80 atoms): 103 s on one shared H100.", "relaxations with a learned potential, and not DFT (80 atoms): 1 s on one shared H100.", "rev-vdW-DF2 relaxation of a slab in our DFT code, 4 runs (80 atoms): 43 to 122 s each on 16 vCPUs (AMD EPYC).", "rev-vdW-DF2 single point on a slab in our DFT code, with a search for lower electronic states, 4 runs (80 to 91 atoms): 22 to 773 s each on 16 vCPUs (AMD EPYC, Intel Xeon).", "a search for a fragment's poses with the learned potential PET-MAD (75 atoms): 363 s on 16 vCPUs (AMD EPYC).", "a search for a step's saddles with the learned potential PET-MAD, 2 runs (75 to 91 atoms): 510 to 1,087 s each on 16 vCPUs (AMD EPYC).", "a search for a fragment's poses among spectators with the learned potential PET-MAD (91 atoms): 261 s on 16 vCPUs (AMD EPYC).", "rev-vdW-DF2 search for a saddle and its ends in our DFT code, with the learned potential PET-MAD choosing the steps (91 atoms): 839 s on 16 vCPUs (AMD EPYC).", "r²SCAN+rVV10 single point on a slab in our DFT code, with a search for lower electronic states, 2 runs (80 to 91 atoms): 198 to 308 s each on 16 vCPUs (AMD EPYC, Intel Xeon).", "optB88-vdW single point on a slab in our DFT code, with a search for lower electronic states, 2 runs (80 to 91 atoms): 42 to 119 s each on 16 vCPUs (AMD EPYC, Intel Xeon).", "RPBE single point on a slab in our DFT code, with a search for lower electronic states, 2 runs (80 to 91 atoms): 61 to 108 s each on 16 vCPUs (Intel Xeon).", "rev-vdW-DF2 force constants of an adsorbate by finite differences in our DFT code, 2 runs (91 atoms): 566 to 1,015 s each on 16 vCPUs (Intel Xeon)."]}